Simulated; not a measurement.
{"formula": "Cu2Au3Ge", "space_group": "P4/mmm", "property": "electric field gradients and quadrupole couplings", "method": {"name": "r²SCAN", "program": "dft", "known_error": "These runs use's own PAW data, which differ from the ground state's."}, "notes": ["The gradients are for atoms at rest. Vzz is the tensor's principal value of largest size. A coupling is the size of eQVzz/h, for the isotope's tabulated quadrupole moment Q (Stone, IAEA, INDC(NDS)-0833, 2021). A site's number counts its element's sites in the structure's order.", "Spin–orbit coupling is left out, which can move the gradients at and beside Au. In our tests it moved some heavy elements' by next to nothing, and Bi's in Bi₂Se₃ by over half."], "caution": "Some of these results are doubtful; see the notes after them.", "structure": {"cell": {"a": 2.899, "c": 11.257}, "sites": [["Cu", "2g", 0, 0, 0.1533], ["Au", "1c", 0.5, 0.5, 0], ["Au", "2h", 0.5, 0.5, 0.3074], ["Ge", "1b", 0, 0, 0.5]], "relaxed_in": "r²SCAN", "starting_structure": "a calculated one from the Alexandria database"}, "values": {"sites": {"Cu": {"Vzz_1e21_V_per_m2": null}, "Au1": {"Vzz_1e21_V_per_m2": 7.49, "asymmetry": 0.0, "Vzz_axis": "along c", "isotope": "197Au", "quadrupole_coupling_size_MHz": 99.1, "highest_NQR_line_MHz": 49.5}, "Au2": {"Vzz_1e21_V_per_m2": 5.67, "asymmetry": 0.0, "Vzz_axis": "along c", "isotope": "197Au", "quadrupole_coupling_size_MHz": 75.0, "highest_NQR_line_MHz": 37.5}, "Ge": {"Vzz_1e21_V_per_m2": 3.57, "asymmetry": 0.0, "isotope": "73Ge", "quadrupole_coupling_size_MHz": 16.9, "highest_NQR_line_MHz": 2.82}}}, "ground_state": {"method": "r²SCAN", "program": "dft", "energy_above_hull_meV_per_atom": 105, "magnetic_order": "none"}, "notes_on_the_results": {"notes": ["In 10²¹ V/m², Vzz comes out as −0.18 (asymmetry 0.00) at Cu. That isn't given as a value, since it changes much with the k-points.", "At Au1, a coarser mesh of k-points changes the gradient by 10%.", "At Au2, a coarser mesh of k-points changes the gradient by 7%.", "By Löwdin's projections in the DFT code, Au1's d orbitals hold 9.76 electrons, and dxy + dx²−y² − (dxz + dyz)/2 − dz² is −0.01, with z along the axis of Vzz; Au2's d orbitals hold 9.72 electrons, and dxy + dx²−y² − (dxz + dyz)/2 − dz² is +0.01, with z along the axis of Vzz. These counts move charge from anions to cations, so they compare only between sites with like neighbours, and to about 0.03 electron. A positive imbalance makes Vzz more positive, but uneven p orbitals, which aren't counted, often outweigh it.", "The gradient at Au1 and Au2 is less sure than the known error says. Those of linear gold(I) were 11 to 38% too small, and those of square-planar gold(III) up to 1.9 mm/s off, most of all where the measured one is near zero.", "At Ge, a coarser mesh of k-points may change the gradient by up to a quarter, or by 0.04 × 10²¹ V/m² where it is small."]}, "run_times": {"this_property": ["r²SCAN single point with electric field gradients (6 atoms, 3,920 k-points): 30 s on 4 vCPUs (Intel Xeon).", "r²SCAN single point with electric field gradients on a coarser k-mesh as a check (6 atoms, 1,936 k-points): 35 s on 4 vCPUs (Intel Xeon).", "r²SCAN single point (6 atoms, 864 k-points): 20 s on 4 vCPUs (AMD EPYC).", "Together these used 5.7 vCPU-minutes."]}}